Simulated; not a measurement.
{"formula": "CsLiLa2O4", "space_group": "Cmcm", "property": "orbital make-up of the electronic states", "method": {"name": "r²SCAN, with Löwdin's projections of the states", "program": "our DFT code", "known_error": "In our tests on 61 crystals, our DFT code and VASP agreed within 0.05 eV on a centre and 1 point on a share nine times in ten, but another choice of orbitals often changes a share by 10 to 60% of itself, and typically moves a centre by 0.1 eV, or by 0.3 for an early metal's d and 0.7 for a metal's p."}, "notes": ["Our DFT code projects the states on free atoms' orbitals, made orthogonal by Löwdin's method, and our own script averages over energy, so counts and shares are approximate.", "A shell's centre is the mean energy of the middle 80% of its filled states, over all its element's atoms, and its marks are the means around their 10% and 90% points. Its count includes its share of the bonds, so a formally empty shell has one too.", "What a shell has below the lowest energy that is counted, as in the 2s bands of N, O and F, is left out, so its count can be short.", "Energies are from the valence-band top, and states are counted down to −12 eV, or −17 for Cs 5p. A shell may have gaps between its marks, so its centre is a mean and needn't be a level. Weight in a distant band can pull a mark far out, and the centre too.", "The shares of the highest filled and the lowest empty state are means over any states that are degenerate with them. Those within 0.3 eV can differ, since a flatter band nearby can outweigh that state.", "The rest of the states lies in shells that aren't named, such as most elements' outer s, or in no orbital, as between the atoms. Most metals' empty p shells aren't projected on, so their neighbours' counts and shares take in part of that weight.", "The empty d shell of Cs isn't projected on, so the other atoms' shares take in part of that weight.", "The d shell of La is wide enough to take in part of the neighbours' states, so its weight in the filled states can be too high.", "The f shell of La is empty in the free atom, so its count is mixed in from other states, and its weight in the filled states depends much on the projection.", "r²SCAN puts the empty f levels of La too low, so their share of the lowest empty states can be too high.", "These states are calculated without spin–orbit coupling, which would split Cs 5p.", "The remaining notes are on the crystal's structure and ground state.", "The gap in r²SCAN is typically 20 to 30% too narrow, by our tests."], "values": {"filled_shells": {"Cs 5p": {"electrons_per_atom": 5.9, "centre_eV": -7.31, "lower_mark_eV": -7.9, "upper_mark_eV": -6.7}, "La 5d": {"electrons_per_atom": 1.2, "centre_eV": -1.56, "lower_mark_eV": -2.4, "upper_mark_eV": -0.6}, "La 4f": {"electrons_per_atom": 0.2, "centre_eV": -0.76, "lower_mark_eV": -1.7, "upper_mark_eV": -0.2}, "O 2p": {"electrons_per_atom": 4.9, "centre_eV": -1.05, "lower_mark_eV": -2.0, "upper_mark_eV": -0.2}}, "shares_within_0.3_eV_of_the_valence_band_top_percent": {"O 2p": 87, "La 4f": 3, "La 5d": 3, "the rest": 7}, "shares_within_0.3_eV_of_the_conduction_band_bottom_percent": {"La 5d": 64, "La 4f": 9, "O 2p": 5, "the rest": 21}, "shares_of_the_highest_filled_state_percent": {"O 2p": 88, "La 4f": 4, "La 5d": 2, "the rest": 7}, "shares_of_the_lowest_empty_state_percent": {"La 5d": 63, "La 4f": 7, "O 2p": 4, "the rest": 26}}, "structure": {"cell": {"a": 3.731, "b": 12.598, "c": 12.106}, "sites": [["Cs", "4c", 0, 0.0993, 0.25], ["Li", "4c", 0, 0.8155, 0.25], ["La", "8f", 0, 0.3665, 0.057], ["O", "4a", 0, 0, 0], ["O", "4c", 0, 0.389, 0.25], ["O", "8f", 0, 0.2458, 0.6002]], "relaxed_in": "r²SCAN", "starting_structure": "a calculated one from the Alexandria database"}, "ground_state": {"method": "r²SCAN", "program": "our DFT code", "energy_above_hull_meV_per_atom": 0, "magnetic_order": "none"}, "notes_on_the_results": {"notes": ["The highest energy at which Cs 5p holds most of the states is −6.55 eV, and the next band begins 4.20 eV above that."]}, "run_times": {"this_property": ["Our DFT code, r²SCAN single point with density of states (16 atoms, 147 k-points, 1,280-point k-mesh for the density of states): 63 s on 16 vCPUs (Intel Xeon)."]}}